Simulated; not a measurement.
{"series": "Core levels after adsorption of the disubstituted silanes, SiH2X2, on bare C54-TiSi₂(001)", "what_changes": "the group X", "about": "These values are gathered from the members' own records, and the series may have further members that aren't given here. A pair of members is compared in the methods that have both. The methods disagree on it if two put it in opposite orders, each by more than any stated margin, and it's otherwise too close to tell if one is within that margin. Signs are counted likewise. A percentage is null where the mean size is within the margin. Agreement between methods doesn't show that they're right.", "quantities": [{"quantity": "Si 2p3/2 binding energy from the Fermi level, in eV", "methods_and_checks": ["Plane-wave PAW DFT in VASP 6.6.1, as the difference of total energies with and without a core hole, corrected on a surface for the hole's periodic images. Each functional takes the same structure, which r²SCAN+rVV10 in our DFT code relaxed, mostly from a learned potential's proposal. Each element's binding energies are tied to one measured line, so the functionals' agreement on their size shows little, and it's their changes between members that test them. The runs have a frozen core, and on our test molecules r²SCAN's 2p shifts of Al, Si, P and S were on average 6 to 7% larger than all-electron PySCF's, by up to 0.6 eV, and some metals' were off by as large a share or more. A small shift whose initial- and final-state parts nearly cancel can be off by a larger one. A member with unlike atoms of an element gives the sort that its note names. Unless the quantity names an element, that atom can be of another element from one member to the next, as the one that binds comes first. Outside metals each face has its own zero, its vacuum level, so a change of binding energy between faces includes that of their potentials, and spectra wouldn't show it as it stands. Members can differ in their site and coverage, and their own records have the known errors."], "members": [{"member": "SiH2Cl2", "note": "2p3/2 of Si in SiH2Cl2, bonded to 2 H and 2 Cl, and to Ti and 2 Si of the surface; its sort is unchecked against measurements", "r²SCAN": 101.03, "RPBE": 100.98, "PBEsol": 100.99}, {"member": "SiH2I2", "note": "2p3/2 of Si in SiH2I2, bonded to 2 H and 2 I; its sort is unchecked against measurements", "r²SCAN": 101.13, "RPBE": 101.02, "PBEsol": 101.07}, {"member": "SiH2(NEt2)2", "note": "2p3/2 of Si in SiH2(NEt2)2, bonded to 2 H and 2 N, and to Si of the surface; its own record has a doubt; its sort is unchecked against measurements", "r²SCAN": 100.09, "RPBE": 100.09, "PBEsol": 100.1}, {"member": "SiH2(NHtBu)2", "note": "2p3/2 of Si in SiH2(NHtBu)2, bonded to 2 H and 2 N, and to Si and 2 Ti of the surface; its sort is unchecked against measurements", "r²SCAN": 101.3, "RPBE": 101.25, "PBEsol": 101.24}], "agreement": {"margin": 0.1, "all methods": {"on_each_member's_sign": {"agree": 4, "disagree": 0}, "on_each_pair's_order": {"agree": 5, "disagree": 0, "too_close_to_tell": 1}}, "RPBE against r²SCAN": {"on_each_member's_sign": {"agree": 4, "disagree": 0}, "on_each_pair's_order": {"agree": 5, "disagree": 0, "too_close_to_tell": 1}, "mean_difference": -0.0525, "mean_absolute_difference_as_percent_of_the_mean_size": 0.1, "mean_absolute_difference_in_changes_between_members_as_percent_of_their_mean_size": 8.8}, "PBEsol against r²SCAN": {"on_each_member's_sign": {"agree": 4, "disagree": 0}, "on_each_pair's_order": {"agree": 5, "disagree": 0, "too_close_to_tell": 1}, "mean_difference": -0.0375, "mean_absolute_difference_as_percent_of_the_mean_size": 0.0, "mean_absolute_difference_in_changes_between_members_as_percent_of_their_mean_size": 6.2}}}, {"quantity": "shift of the named atom's line from the free molecule's, in eV", "methods_and_checks": ["Plane-wave PAW DFT in VASP 6.6.1, as the difference of total energies with and without a core hole, corrected on a surface for the hole's periodic images. Each functional takes the same structure, which r²SCAN+rVV10 in our DFT code relaxed, mostly from a learned potential's proposal. Each element's binding energies are tied to one measured line, so the functionals' agreement on their size shows little, and it's their changes between members that test them. The runs have a frozen core, and on our test molecules r²SCAN's 2p shifts of Al, Si, P and S were on average 6 to 7% larger than all-electron PySCF's, by up to 0.6 eV, and some metals' were off by as large a share or more. A small shift whose initial- and final-state parts nearly cancel can be off by a larger one. A member with unlike atoms of an element gives the sort that its note names. Unless the quantity names an element, that atom can be of another element from one member to the next, as the one that binds comes first. Outside metals each face has its own zero, its vacuum level, so a change of binding energy between faces includes that of their potentials, and spectra wouldn't show it as it stands. Members can differ in their site and coverage, and their own records have the known errors."], "members": [{"member": "SiH2Cl2", "note": "2p3/2 of Si in SiH2Cl2, bonded to 2 H and 2 Cl, and to Ti and 2 Si of the surface; counted from free SiH2Cl2's Si bonded to 2 H and 2 Cl; its sort is unchecked against measurements", "r²SCAN": -4.06, "RPBE": -4.05, "PBEsol": -3.9}, {"member": "SiH2I2", "note": "2p3/2 of Si in SiH2I2, bonded to 2 H and 2 I; counted from free SiH2I2's Si bonded to 2 H and 2 I; its sort is unchecked against measurements", "r²SCAN": -3.14, "RPBE": -3.17, "PBEsol": -3.05}, {"member": "SiH2(NEt2)2", "note": "2p3/2 of Si in SiH2(NEt2)2, bonded to 2 H and 2 N, and to Si of the surface; counted from free SiH2(NEt2)2's Si bonded to 2 H and 2 N; its own record has a doubt; its sort is unchecked against measurements", "r²SCAN": -2.27, "RPBE": -2.27, "PBEsol": -2.12}, {"member": "SiH2(NHtBu)2", "note": "2p3/2 of Si in SiH2(NHtBu)2, bonded to 2 H and 2 N, and to Si and 2 Ti of the surface; counted from free SiH2(NHtBu)2's Si bonded to 2 H and 2 N; its sort is unchecked against measurements", "r²SCAN": -1.21, "RPBE": -1.26, "PBEsol": -1.13}], "agreement": {"margin": 0.1, "all methods": {"on_each_member's_sign": {"agree": 4, "disagree": 0}, "on_each_pair's_order": {"agree": 6, "disagree": 0}}, "RPBE against r²SCAN": {"on_each_member's_sign": {"agree": 4, "disagree": 0}, "on_each_pair's_order": {"agree": 6, "disagree": 0}, "mean_difference": -0.0175, "mean_absolute_difference_as_percent_of_the_mean_size": 0.8, "mean_absolute_difference_in_changes_between_members_as_percent_of_their_mean_size": 2.2}, "PBEsol against r²SCAN": {"on_each_member's_sign": {"agree": 4, "disagree": 0}, "on_each_pair's_order": {"agree": 6, "disagree": 0}, "mean_difference": 0.12, "mean_absolute_difference_as_percent_of_the_mean_size": 4.5, "mean_absolute_difference_in_changes_between_members_as_percent_of_their_mean_size": 3.2}}}, {"quantity": "shift from the substrate's own line, of a surface atom that the species has changed, in eV", "methods_and_checks": ["Plane-wave PAW DFT in VASP 6.6.1, as the difference of total energies with and without a core hole, corrected on a surface for the hole's periodic images. Each functional takes the same structure, which r²SCAN+rVV10 in our DFT code relaxed, mostly from a learned potential's proposal. Each element's binding energies are tied to one measured line, so the functionals' agreement on their size shows little, and it's their changes between members that test them. The runs have a frozen core, and on our test molecules r²SCAN's 2p shifts of Al, Si, P and S were on average 6 to 7% larger than all-electron PySCF's, by up to 0.6 eV, and some metals' were off by as large a share or more. A small shift whose initial- and final-state parts nearly cancel can be off by a larger one. A member with unlike atoms of an element gives the sort that its note names. Unless the quantity names an element, that atom can be of another element from one member to the next, as the one that binds comes first. Outside metals each face has its own zero, its vacuum level, so a change of binding energy between faces includes that of their potentials, and spectra wouldn't show it as it stands. Members can differ in their site and coverage, and their own records have the known errors."], "members": [{"member": "SiH2Cl2", "note": "2p3/2 of surface Ti bonded to H and 8 Si, and to Si of the species; its sort is unchecked against measurements", "r²SCAN": 0.56, "RPBE": 0.51, "PBEsol": 0.49}, {"member": "SiH2I2", "note": "2p3/2 of surface Ti bonded to 8 Si, and to I of the species; its sort is unchecked against measurements", "r²SCAN": 0.48, "RPBE": 0.45, "PBEsol": 0.46}, {"member": "SiH2(NEt2)2", "note": "2p3/2 of surface Ti bonded to 8 Si, and to N of the species; its own record has a doubt; its sort is unchecked against measurements", "r²SCAN": 0.79, "RPBE": 0.72, "PBEsol": 0.72}, {"member": "SiH2(NHtBu)2", "note": "2p3/2 of surface Ti bonded to H and 8 Si, and to Si of the species; its sort is unchecked against measurements", "r²SCAN": 0.41, "RPBE": 0.38, "PBEsol": 0.38}], "agreement": {"margin": 0.1, "all methods": {"on_each_member's_sign": {"agree": 4, "disagree": 0}, "on_each_pair's_order": {"agree": 4, "disagree": 0, "too_close_to_tell": 2}}, "RPBE against r²SCAN": {"on_each_member's_sign": {"agree": 4, "disagree": 0}, "on_each_pair's_order": {"agree": 4, "disagree": 0, "too_close_to_tell": 2}, "mean_difference": -0.045, "mean_absolute_difference_as_percent_of_the_mean_size": 8.0, "mean_absolute_difference_in_changes_between_members_as_percent_of_their_mean_size": 11.5}, "PBEsol against r²SCAN": {"on_each_member's_sign": {"agree": 4, "disagree": 0}, "on_each_pair's_order": {"agree": 4, "disagree": 0, "too_close_to_tell": 2}, "mean_difference": -0.0475, "mean_absolute_difference_as_percent_of_the_mean_size": 8.5, "mean_absolute_difference_in_changes_between_members_as_percent_of_their_mean_size": 15.6}}}, {"quantity": "N 1s binding energy from the Fermi level, in eV", "methods_and_checks": ["Plane-wave PAW DFT in VASP 6.6.1, as the difference of total energies with and without a core hole, corrected on a surface for the hole's periodic images. Each functional takes the same structure, which r²SCAN+rVV10 in our DFT code relaxed, mostly from a learned potential's proposal. Each element's binding energies are tied to one measured line, so the functionals' agreement on their size shows little, and it's their changes between members that test them. The runs have a frozen core, and on our test molecules r²SCAN's 2p shifts of Al, Si, P and S were on average 6 to 7% larger than all-electron PySCF's, by up to 0.6 eV, and some metals' were off by as large a share or more. A small shift whose initial- and final-state parts nearly cancel can be off by a larger one. A member with unlike atoms of an element gives the sort that its note names. Unless the quantity names an element, that atom can be of another element from one member to the next, as the one that binds comes first. Outside metals each face has its own zero, its vacuum level, so a change of binding energy between faces includes that of their potentials, and spectra wouldn't show it as it stands. Members can differ in their site and coverage, and their own records have the known errors."], "members": [{"member": "SiH2(NEt2)2", "note": "1s of N in SiH2(NEt2)2, bonded to 2 C and Si, and to Ti of the surface; its own record has a doubt; its sort is unchecked against measurements", "r²SCAN": 398.26, "RPBE": 398.26, "PBEsol": 398.41}, {"member": "SiH2(NHtBu)2", "note": "1s of N in SiH2(NHtBu)2, bonded to H, C and Si, and to Si of the surface; its sort is unchecked against measurements", "r²SCAN": 399.14, "RPBE": 399.12, "PBEsol": 399.21}], "agreement": {"margin": 0.1, "all methods": {"on_each_member's_sign": {"agree": 2, "disagree": 0}, "on_each_pair's_order": {"agree": 1, "disagree": 0}}, "RPBE against r²SCAN": {"on_each_member's_sign": {"agree": 2, "disagree": 0}, "on_each_pair's_order": {"agree": 1, "disagree": 0}, "mean_difference": -0.01, "mean_absolute_difference_as_percent_of_the_mean_size": 0.0, "mean_absolute_difference_in_changes_between_members_as_percent_of_their_mean_size": 2.3}, "PBEsol against r²SCAN": {"on_each_member's_sign": {"agree": 2, "disagree": 0}, "on_each_pair's_order": {"agree": 1, "disagree": 0}, "mean_difference": 0.11, "mean_absolute_difference_as_percent_of_the_mean_size": 0.0, "mean_absolute_difference_in_changes_between_members_as_percent_of_their_mean_size": 9.1}}}, {"quantity": "C 1s binding energy from the Fermi level, in eV", "methods_and_checks": ["Plane-wave PAW DFT in VASP 6.6.1, as the difference of total energies with and without a core hole, corrected on a surface for the hole's periodic images. Each functional takes the same structure, which r²SCAN+rVV10 in our DFT code relaxed, mostly from a learned potential's proposal. Each element's binding energies are tied to one measured line, so the functionals' agreement on their size shows little, and it's their changes between members that test them. The runs have a frozen core, and on our test molecules r²SCAN's 2p shifts of Al, Si, P and S were on average 6 to 7% larger than all-electron PySCF's, by up to 0.6 eV, and some metals' were off by as large a share or more. A small shift whose initial- and final-state parts nearly cancel can be off by a larger one. A member with unlike atoms of an element gives the sort that its note names. Unless the quantity names an element, that atom can be of another element from one member to the next, as the one that binds comes first. Outside metals each face has its own zero, its vacuum level, so a change of binding energy between faces includes that of their potentials, and spectra wouldn't show it as it stands. Members can differ in their site and coverage, and their own records have the known errors."], "members": [{"member": "SiH2(NEt2)2", "note": "1s of C in SiH2(NEt2)2, bonded to 2 H, N and C; its own record has a doubt; its sort is unchecked against measurements", "r²SCAN": 285.6, "RPBE": 285.56, "PBEsol": 285.57}, {"member": "SiH2(NHtBu)2", "note": "1s of C in SiH2(NHtBu)2, bonded to N and 3 C; its own record has a doubt; its sort is unchecked against measurements. With a hole in every cell the work function is under 2 eV, so the species probably draws too many electrons.", "r²SCAN": 286.89, "RPBE": 286.85, "PBEsol": 286.91}], "agreement": {"margin": 0.1, "all methods": {"on_each_member's_sign": {"agree": 2, "disagree": 0}, "on_each_pair's_order": {"agree": 1, "disagree": 0}}, "RPBE against r²SCAN": {"on_each_member's_sign": {"agree": 2, "disagree": 0}, "on_each_pair's_order": {"agree": 1, "disagree": 0}, "mean_difference": -0.04, "mean_absolute_difference_as_percent_of_the_mean_size": 0.0, "mean_absolute_difference_in_changes_between_members_as_percent_of_their_mean_size": 0.0}, "PBEsol against r²SCAN": {"on_each_member's_sign": {"agree": 2, "disagree": 0}, "on_each_pair's_order": {"agree": 1, "disagree": 0}, "mean_difference": -0.005, "mean_absolute_difference_as_percent_of_the_mean_size": 0.0, "mean_absolute_difference_in_changes_between_members_as_percent_of_their_mean_size": 3.9}}}]}